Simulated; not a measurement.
{"property": "migration barrier, by several methods", "host": "HfO2", "host_structure": "polar orthorhombic", "defect": "interstitial Ti", "charge": 4, "unpaired_electrons": 0, "definition": "The highest point of the lowest path that was found on which the guest can travel without end in at least one direction, counted from the defect's lowest form (a form is a relaxed local minimum), at a fixed charge and spin. As for diffusion in equilibrium, the path needn't pass through that form, though a guest that starts there has to get out of it first. The guest may take a host atom's site while that atom stays beside it (within 3.3 Å for the lowest form, unless the path has a lower one, and about 4.7 Å on the way, or 0.3 Å more in the larger cell). It leaves out the energy to form the defect, and any trapping at others. That path is r²SCAN's, for travel along [0 0 1]. A rough first look in r²SCAN tried the charges +4, +3 and +2. This one was taken as the lowest of those over part of the gap. It needn't be the stable one at a given Fermi level.", "in_every_method": "The structures are r²SCAN's, in fixed supercells on the host's r²SCAN lattice, and the other methods' values are at those. A method shares the doubts of those that it builds on. There is no zero-point, thermal or spin–orbit term, and the two functionals have no added dispersion term. The values are for supercells with no spin polarisation, and a state with opposite moments on two parts of the defect can be lower. A charged cell has a uniform background, and no correction, which would nearly cancel in a barrier.", "check_against_measurements": "The only measured barriers of interstitials in oxides were of H, Li and He in TiO₂, SnO₂ and In₂O₃. The methods agreed far better with each other than with those. The search can miss a lower form or path, which no later method would mend, and a measured barrier can include trapping or be along a harder direction.", "methods": [{"method": "r²SCAN", "program": "dft", "how": "Plane-wave PAW DFT, on the host's r²SCAN lattice, with the supercell fixed and all atoms free. Forms were relaxed from many starts and joined by climbing-image elastic bands, in r²SCAN at 420 eV, in 96 sites with one mean-value k-point. The search then went on from its low forms and hops in 288 sites with the Γ point. In all it took 124 relaxations and 79 bands in r²SCAN. r²SCAN's barrier is from single points on the deciding structures, at 520 eV with one mean-value k-point. Those runs were made earlier, and aren't among the times below.", "known_error": "It missed 5 measured barriers in oxides by 0.42 eV on average (at worst 1.16 too low).", "barrier_eV": 2.52}, {"method": "HSE06", "program": "dft", "how": "r²SCAN's value, plus the change from r²SCAN to HSE06 in self-consistent single points, in 96 sites at 520 eV with one mean-value k-point.", "known_error": "It missed 5 measured barriers in oxides by 0.44 eV on average (at worst 1.17 too low).", "barrier_eV": 2.74}, {"method": "RPA+ on r²SCAN's orbitals", "program": "dft", "how": "r²SCAN's value, plus the change from r²SCAN to exact exchange with random-phase correlation and a local short-range correction, evaluated once on r²SCAN's orbitals. That is for the whole cell of 96 sites at 500 eV, without the cores' correlation, at the one k-point (½, ½, 0).", "known_error": "It missed 5 measured barriers in oxides by 0.47 eV on average (at worst 1.16 too low). Another k-point moved its change by up to 0.24 eV in a test with a small gap, and by 0.03 or less in four others.", "barrier_eV": 2.54, "each_run_with_its_scf": ["62.3 minutes on 60 vCPUs, with 39 GiB", "59.9 minutes on 60 vCPUs, with 39 GiB"]}, {"method": "RPA+ on HSE06's orbitals", "program": "dft", "how": "HSE06's value, plus the change from HSE06 to exact exchange with random-phase correlation and a local short-range correction, evaluated once on HSE06's orbitals. That is for the whole cell of 96 sites at 500 eV, without the cores' correlation, at the one k-point (½, ½, 0).", "known_error": "It missed 5 measured barriers in oxides by 0.47 eV on average (at worst 1.16 too low). Other k-points moved its change by up to 0.05 eV in five hops in Si and Ge.", "barrier_eV": 2.61, "each_run_with_its_scf": ["82.8 minutes on 60 vCPUs, with 60 GiB", "79.3 minutes on 60 vCPUs, with 60 GiB"]}, {"method": "CCSD(T) embedded in RPA+", "program": "dft", "how": "The value in RPA+ on HSE06's orbitals, plus the change when coupled cluster with singles, doubles and perturbative triples replaces it for a region around the defect, in the same cell and at the same k-point. It keeps about 8 to 11 virtual natural orbitals for each occupied one, with an MP2 correction for more. The rest of the crystal stays in RPA+.", "known_error": "It missed 5 measured barriers in oxides by 0.46 eV on average (at worst 1.13 too low). A larger region or more virtual orbitals moved it by up to 0.03 eV in five simple closed-shell hops.", "why_null": "It wasn't run, since a region of whole shells, with all the nearest neighbours of the atoms that change, would have over about 48 occupied orbitals, the limit that was set for these machines' memory.", "barrier_eV": null}], "structures": {"about": "r²SCAN's places in the smaller cell, in Å, of the atoms near the change, at the minimum and then at the saddle, where like atoms are paired by nearness. The saddle needn't lie beside the minimum, so the arrows needn't show a single hop, and an atom's periodic image may be nearer to the guest than the place that is shown.", "unit_cell_ang": [[5.246, 0.0, 0.0], [0.0, 5.03, 0.0], [0.0, 0.0, 5.059]], "supercell_ang": [[10.493, 0.0, 0.0], [5.246, 10.061, 0.0], [5.246, 0.0, 10.118]], "atoms": ["Ti 0.00 0.00 0.00 → 0.10 0.52 -1.26", "O -1.37 -1.05 0.92 → -2.02 -1.54 1.06", "O 1.20 1.26 -0.74 → 1.32 1.56 -0.54", "O -1.43 0.88 -0.92 → -1.45 0.90 -0.51", "O 0.20 -1.23 -1.42 → 0.22 -1.25 -1.61", "O -0.10 1.45 -3.37 → -0.12 1.30 -2.88", "O 1.14 -1.22 0.93 → 0.64 -1.07 0.94", "O -0.09 1.35 1.45 → -0.14 1.61 1.76", "Hf -0.68 -2.77 -0.11 → -0.67 -2.60 -0.13", "Hf -1.01 0.05 2.76 → -1.02 -0.14 2.36", "Hf -3.22 -0.18 -0.10 → -3.34 -0.23 -0.13", "Hf -3.57 -2.74 2.57 → -3.55 -2.56 2.36", "O -2.70 0.86 1.74 → -2.79 0.78 1.75", "O -2.28 -1.56 -1.40 → -2.27 -1.47 -1.54", "O -2.24 -1.48 3.59 → -2.18 -1.59 3.63", "Hf -1.09 -0.25 -2.81 → -1.30 -0.55 -3.13", "O -4.09 -1.52 1.07 → -4.62 -1.18 1.13", "Hf 2.74 -0.15 0.07 → 2.40 -0.23 0.16", "Hf -0.73 2.73 -0.14 → -0.72 2.82 0.06", "O -0.07 -3.50 1.69 → -0.11 -3.50 1.66", "O -2.57 -4.11 1.48 → -2.68 -4.23 1.64", "Hf 1.67 2.41 -2.65 → 1.78 2.57 -2.68", "O 2.46 0.71 -3.35 → 2.44 0.76 -3.30", "O 0.35 -1.25 3.60 → 0.39 -1.18 3.56"]}, "run_times": ["r²SCAN single point, in the DFT code, 2 runs (97 atoms): 20 s each on 16 vCPUs (AMD EPYC).", "HSE06 single point, in the DFT code, 2 runs (97 atoms): 88 to 90 s each on 16 vCPUs (AMD EPYC).", "RPA+ single point on r²SCAN's orbitals, in the DFT code, 2 runs (97 atoms): 3,597 to 3,741 s each on 60 vCPUs (Intel Xeon).", "RPA+ single point on HSE06's orbitals, in the DFT code, 2 runs (97 atoms): 4,760 to 4,968 s each on 60 vCPUs (Intel Xeon)."]}